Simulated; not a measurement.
{"formula": "B3AsO6", "space_group": "C2/c", "property": "electric field gradients and quadrupole couplings", "method": {"name": "r²SCAN", "program": "dft", "known_error": "In our tests on 74 crystals, 83 quadrupole couplings of various elements lay typically 10% from the measured ones, and within 25% four times in five, though small ones can be far off."}, "notes": ["The gradients are for atoms at rest. Vzz is the tensor's principal value of largest size. A coupling is the size of eQVzz/h, for the isotope's tabulated quadrupole moment Q (Stone, IAEA, INDC(NDS)-0833, 2021). A site's number counts its element's sites in the structure's order.", "The remaining notes are on the crystal's structure and ground state.", "The gap in r²SCAN is typically 20 to 30% too narrow, by our tests."], "structure": {"cell": {"a": 9.871, "b": 8.315, "c": 6.233, "beta": 126.96}, "sites": [["B", "4e", 0, 0.2144, 0.25], ["B", "8f", 0.2106, 0.4255, 0.5658], ["As", "4e", 0, 0.7094, 0.25], ["O", "8f", 0.0757, 0.3224, 0.49], ["O", "8f", 0.1279, 0.1217, 0.2667], ["O", "8f", 0.1763, 0.4206, 0.9664]], "relaxed_in": "r²SCAN", "starting_structure": "a calculated one from the Open Quantum Materials Database"}, "values": {"sites": {"B1": {"Vzz_1e21_V_per_m2": -0.52, "asymmetry": 0.79, "isotope": "11B", "quadrupole_coupling_size_MHz": 0.506, "highest_NQR_line_MHz": 0.278}, "B2": {"Vzz_1e21_V_per_m2": 2.77, "asymmetry": 0.23, "isotope": "11B", "quadrupole_coupling_size_MHz": 2.72, "highest_NQR_line_MHz": 1.37}, "As": {"Vzz_1e21_V_per_m2": -31.1, "asymmetry": 0.53, "Vzz_axis": "along b", "isotope": "75As", "quadrupole_coupling_size_MHz": 234, "highest_NQR_line_MHz": 122}, "O1": {"Vzz_1e21_V_per_m2": -12.5, "asymmetry": 0.24, "isotope": "17O", "quadrupole_coupling_size_MHz": 7.73, "highest_NQR_line_MHz": 2.29}, "O2": {"Vzz_1e21_V_per_m2": 11.2, "asymmetry": 0.8, "isotope": "17O", "quadrupole_coupling_size_MHz": 6.94, "highest_NQR_line_MHz": 1.9}, "O3": {"Vzz_1e21_V_per_m2": 11.1, "asymmetry": 0.22, "isotope": "17O", "quadrupole_coupling_size_MHz": 6.87, "highest_NQR_line_MHz": 2.04}}}, "ground_state": {"method": "r²SCAN", "program": "dft", "energy_above_hull_meV_per_atom": 92, "magnetic_order": "none"}, "notes_on_the_results": {"notes": ["By Löwdin's projections, As's p orbital along the axis of Vzz holds 0.87 electrons, and the two across it 0.52 each on average. These counts move charge from anions to cations, so they compare only between sites with like neighbours, and to about 0.03 electron. In our tests such counts followed large changes of a gradient, but not always those of about 10%.", "The remaining notes are on the crystal's structure and ground state.", "Another structure of this formula, one built by analogy in space group C2, lies 84 meV per atom below the crystal."]}, "run_times": {"this_property": ["r²SCAN single point with electric field gradients (20 atoms, 192 k-points): 3 s on 16 vCPUs (AMD EPYC).", "r²SCAN single point (20 atoms, 192 k-points): 14 s on 16 vCPUs (Intel Xeon).", "Together these used 4.5 vCPU-minutes."]}}